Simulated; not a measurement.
{"series": "A free film of polar orthorhombic (Pca2₁) Hf0.5Zr0.5O2 with (011) faces, 8 layers of cations thick, at -1.5% biaxial strain", "what_changes": "what cancels the polarisation's bound charge", "about": "These values are gathered from the members' own records, and the series may have further members that aren't given here. A pair of members is compared in the methods that have both. The methods disagree on it if two put it in opposite orders, each by more than any stated margin, and it's otherwise too close to tell if one is within that margin. Signs are counted likewise. A percentage is null where the mean size is within the margin. Agreement between methods doesn't show that they're right.", "quantities": [{"quantity": "the film's gap, in eV", "methods_and_checks": [{"for": ["nothing"], "about": "Single points, in VASP unless another code is named, on r²SCAN+rVV10 structures that the learned potential PET-MAD searched, at 0 K with static nuclei. One-shot HSE06 is HSE06's energy and levels on r²SCAN+rVV10's orbitals, without self-consistency. The crystals' ionisation energies in HSE06, one-shot or self-consistent, against 9 from photoemission on oxides and GaN: 7% off on average (our mark is 10%), and 3 are too large in size; the changes between them are 71% off (mark 50%), and 24 of 27 go the right way. This missed our marks. A search with twice the effort, from another seed, found a lower form, by over 0.02 J/m², in 0 of 40 bare films that keep their phase. The largest gain was 0.00 J/m², or 0% of their mean surface energy. The records give the forms so found, but a film with no such start may have missed as much. One-shot gaps are wider than self-consistent ones by 10% in TiO2, 32% in CeO2, and within 5% of them in our other compounds that had both."}, {"for": ["1 × (OH⁻ added on the polarisation's positive face and H⁺ added on its negative one)"], "about": "Single points, in VASP unless another code is named, on r²SCAN+rVV10 structures that the learned potential PET-MAD searched, at 0 K with static nuclei. One-shot HSE06 is HSE06's energy and levels on r²SCAN+rVV10's orbitals, without self-consistency. The crystals' ionisation energies in HSE06, one-shot or self-consistent, against 9 from photoemission on oxides and GaN: 7% off on average (our mark is 10%), and 3 are too large in size; the changes between them are 71% off (mark 50%), and 24 of 27 go the right way. This missed our marks. A search with twice the effort, from another seed, found a lower form, by over 0.02 J/m², in 3 of 34 films with an ending or moved ions that keep their phase. The largest gain was 0.09 J/m², or 8% of their mean surface energy. The records give the forms so found, but a film with no such start may have missed as much. With hydrogen on the faces, the levels depend on which of several nearly tied arrangements is lowest. In 33 of our first 94 watered films with several forms, those within 0.1 eV of each other differed by over 0.5 eV in the vacuum's step, and by up to 1.9 eV, or 30% of an ionisation energy. One-shot gaps are wider than self-consistent ones by 10% in TiO2, 32% in CeO2, and within 5% of them in our other compounds that had both."}], "members": [{"member": "nothing", "note": "A film that we count as having left this phase is 0.46 J/m² lower in r²SCAN+rVV10. Its faces have over 11 μC/cm² of uncancelled charge. Any faces with which it leaves its phase are passed over, so its faces needn't be those that it has at other thicknesses.", "r²SCAN+rVV10": 2.7, "one-shot HSE06": 3.8, "HSE06": 3.54}, {"member": "1 × (OH⁻ added on the polarisation's positive face and H⁺ added on its negative one)", "note": "The bare film that its change counts from is only metastable, 0.46 J/m² over one that has left the phase, in r²SCAN+rVV10.", "r²SCAN+rVV10": 4.14, "one-shot HSE06": 5.34, "HSE06": 5.14}], "agreement": {"margin": 0.05, "all methods": {"on_each_member's_sign": {"agree": 2, "disagree": 0}, "on_each_pair's_order": {"agree": 1, "disagree": 0}}, "one-shot HSE06 against r²SCAN+rVV10": {"on_each_member's_sign": {"agree": 2, "disagree": 0}, "on_each_pair's_order": {"agree": 1, "disagree": 0}, "mean_difference": 1.15, "mean_absolute_difference_as_percent_of_the_mean_size": 33.6, "mean_absolute_difference_in_changes_between_members_as_percent_of_their_mean_size": 6.9}, "HSE06 against r²SCAN+rVV10": {"on_each_member's_sign": {"agree": 2, "disagree": 0}, "on_each_pair's_order": {"agree": 1, "disagree": 0}, "mean_difference": 0.92, "mean_absolute_difference_as_percent_of_the_mean_size": 26.9, "mean_absolute_difference_in_changes_between_members_as_percent_of_their_mean_size": 11.1}}}, {"quantity": "the vacuum's level beside the polarisation's negative face, over that beside its positive one, in eV", "methods_and_checks": [{"for": ["nothing"], "about": "Single points, in VASP unless another code is named, on r²SCAN+rVV10 structures that the learned potential PET-MAD searched, at 0 K with static nuclei. One-shot HSE06 is HSE06's energy and levels on r²SCAN+rVV10's orbitals, without self-consistency. It hasn't been checked against measurements. A search with twice the effort, from another seed, found a lower form, by over 0.02 J/m², in 0 of 40 bare films that keep their phase. The largest gain was 0.00 J/m², or 0% of their mean surface energy. The records give the forms so found, but a film with no such start may have missed as much."}, {"for": ["1 × (OH⁻ added on the polarisation's positive face and H⁺ added on its negative one)"], "about": "Single points, in VASP unless another code is named, on r²SCAN+rVV10 structures that the learned potential PET-MAD searched, at 0 K with static nuclei. One-shot HSE06 is HSE06's energy and levels on r²SCAN+rVV10's orbitals, without self-consistency. It hasn't been checked against measurements. A search with twice the effort, from another seed, found a lower form, by over 0.02 J/m², in 3 of 34 films with an ending or moved ions that keep their phase. The largest gain was 0.09 J/m², or 8% of their mean surface energy. The records give the forms so found, but a film with no such start may have missed as much. With hydrogen on the faces, the levels depend on which of several nearly tied arrangements is lowest. In 33 of our first 94 watered films with several forms, those within 0.1 eV of each other differed by over 0.5 eV in the vacuum's step, and by up to 1.9 eV, or 30% of an ionisation energy."}], "members": [{"member": "nothing", "note": "A film that we count as having left this phase is 0.46 J/m² lower in r²SCAN+rVV10. Its faces have over 11 μC/cm² of uncancelled charge. Any faces with which it leaves its phase are passed over, so its faces needn't be those that it has at other thicknesses.", "r²SCAN+rVV10": 2.03, "r²SCAN": 2.04, "PBEsol": 1.86, "LDA": 1.85}, {"member": "1 × (OH⁻ added on the polarisation's positive face and H⁺ added on its negative one)", "note": "The bare film that its change counts from is only metastable, 0.46 J/m² over one that has left the phase, in r²SCAN+rVV10.", "r²SCAN+rVV10": -0.92, "r²SCAN": -0.93, "PBEsol": -0.8, "LDA": -0.75}], "agreement": {"margin": 0.05, "all methods": {"on_each_member's_sign": {"agree": 2, "disagree": 0}, "on_each_pair's_order": {"agree": 1, "disagree": 0}}, "r²SCAN against r²SCAN+rVV10": {"on_each_member's_sign": {"agree": 2, "disagree": 0}, "on_each_pair's_order": {"agree": 1, "disagree": 0}, "mean_difference": 0.0, "mean_absolute_difference_as_percent_of_the_mean_size": 0.7, "mean_absolute_difference_in_changes_between_members_as_percent_of_their_mean_size": 0.7}, "PBEsol against r²SCAN+rVV10": {"on_each_member's_sign": {"agree": 2, "disagree": 0}, "on_each_pair's_order": {"agree": 1, "disagree": 0}, "mean_difference": -0.025, "mean_absolute_difference_as_percent_of_the_mean_size": 9.8, "mean_absolute_difference_in_changes_between_members_as_percent_of_their_mean_size": 9.8}, "LDA against r²SCAN+rVV10": {"on_each_member's_sign": {"agree": 2, "disagree": 0}, "on_each_pair's_order": {"agree": 1, "disagree": 0}, "mean_difference": -0.005, "mean_absolute_difference_as_percent_of_the_mean_size": 11.9, "mean_absolute_difference_in_changes_between_members_as_percent_of_their_mean_size": 11.9}}}, {"quantity": "the polar shift in the film's middle, as a percentage of the crystal's", "methods_and_checks": [{"for": ["nothing"], "about": "Single points, in VASP unless another code is named, on r²SCAN+rVV10 structures that the learned potential PET-MAD searched, at 0 K with static nuclei. One-shot HSE06 is HSE06's energy and levels on r²SCAN+rVV10's orbitals, without self-consistency. It hasn't been checked against measurements. A search with twice the effort, from another seed, found a lower form, by over 0.02 J/m², in 0 of 40 bare films that keep their phase. The largest gain was 0.00 J/m², or 0% of their mean surface energy. The records give the forms so found, but a film with no such start may have missed as much."}, {"for": ["1 × (OH⁻ added on the polarisation's positive face and H⁺ added on its negative one)"], "about": "Single points, in VASP unless another code is named, on r²SCAN+rVV10 structures that the learned potential PET-MAD searched, at 0 K with static nuclei. One-shot HSE06 is HSE06's energy and levels on r²SCAN+rVV10's orbitals, without self-consistency. It hasn't been checked against measurements. A search with twice the effort, from another seed, found a lower form, by over 0.02 J/m², in 3 of 34 films with an ending or moved ions that keep their phase. The largest gain was 0.09 J/m², or 8% of their mean surface energy. The records give the forms so found, but a film with no such start may have missed as much. With hydrogen on the faces, the levels depend on which of several nearly tied arrangements is lowest. In 33 of our first 94 watered films with several forms, those within 0.1 eV of each other differed by over 0.5 eV in the vacuum's step, and by up to 1.9 eV, or 30% of an ionisation energy."}], "members": [{"member": "nothing", "note": "A film that we count as having left this phase is 0.46 J/m² lower in r²SCAN+rVV10. Its faces have over 11 μC/cm² of uncancelled charge. Any faces with which it leaves its phase are passed over, so its faces needn't be those that it has at other thicknesses.", "r²SCAN+rVV10": 38.0}, {"member": "1 × (OH⁻ added on the polarisation's positive face and H⁺ added on its negative one)", "note": "The bare film that its change counts from is only metastable, 0.46 J/m² over one that has left the phase, in r²SCAN+rVV10.", "r²SCAN+rVV10": 103.0}]}]}